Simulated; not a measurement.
{"step": "Rh(CH2CHCH2)(CO)2* + O* → Rh(CH2CHCH2)(CO)* + CO2*", "face": "Rh(100)", "about": "Part of a network of reactions for the thermal atomic layer deposition of Rh on itself. The slab was cut from the crystal at rev-vdW-DF2's lattice (a = 3.811 Å), and is 7.6 Å thick, with its lowest 60% of atoms held. In rev-vdW-DF2 its surface energy is 14% above that of the lowest face that was tried, (111). In rev-vdW-DF2's tests of this slab with Cl, CO and an adatom, a finer k-mesh than the energies' moved an energy of adsorption by up to 0.01 eV (0.6%), a wider cell (where the site was the same) by 0.007 eV (0.4%), and more held layers by 0.02 eV (1.1%), where the percentages are of those energies' mean size.", "method": "Plane-wave PAW DFT in our DFT code. rev-vdW-DF2 made the structures and vibrations, from starts that learned potentials proposed, and r²SCAN+rVV10, optB88-vdW and RPBE are single points on those structures. optB88-vdW is close kin to rev-vdW-DF2, so their agreement shows little, and RPBE has no dispersion, so it binds large fragments too weakly. A star marks what is adsorbed. Each fragment is alone in its cell on a clean face, where a film that grows is crowded and rough. Energies are electronic, with no zero-point energy unless they say so. The slab is Rh80, with its lowest 48 atoms held, in a cell of 1.16 nm² by 25 Å, with a dipole correction. Its k-mesh is 2×2 shifted for structures and 3×3 for energies, which are extrapolated from a Gaussian smearing of 0.2 eV. Each energy had a search for lower electronic states. rev-vdW-DF2's also tested for a magnet, and the other methods have spin only where it found one. Wavenumbers are with the slab held still, so by the reduced mass the stretch of a bond to one of its atoms is too low, by up to about half where that atom is much the lighter. Reactants and products are each at their lowest found, and apart, from runs that aren't among those timed here. For a metal complex that any cycle doses, a whole silane, H2, O2, O3 and N2O, that is only among the forms in which it lands from the gas. Atoms count as bonded within 1.22 times the sum of their covalent radii plus 0.1 Å, and hollows of different stacking aren't told apart.", "search": "The learned potential PET-MAD began 36 scans and 80 guesses with the bonds half made, and refined the lowest, which it also tried at 24 other places. Another learned potential climbed from 32 copies of the lowest tops. DFT tried 1 of the lowest paths, and a lower one may exist. Moves between sites and conformers are taken to be faster than the step. One calculator jumped between all these structures, which is the likely cause of any warning on its trajectory's energy.", "known_errors": ["Against 15 barriers of small molecules on Ru, Rh, Ir and NiAl, derived from measurements (three are those of functionals that match molecular beams, one of them RPBE), the mean absolute error was 0.41 eV (46% of the mean size) in rev-vdW-DF2, 0.50 (55%) in r²SCAN+rVV10, 0.35 (39%) in optB88-vdW and 0.16 (18%) in RPBE. On average rev-vdW-DF2 put the 7 from the gas 0.56 eV (77%) too low, the 5 splittings on the surface 0.29 eV (31%) too low and the 3 recombinations 0.28 eV (22%) too high. In rev-vdW-DF2, 29 differences between them of over 0.2 eV (0.87 on average) were 58% off, and 86% had the right sign. So rev-vdW-DF2 missed our pass mark (0.2 eV and 25%, with differences under 50% off and 85% right in sign). RPBE met it. Trends between faces are barely tested. No measured case had a halogen, a precursor or a large ligand, or was on Mo or a silicide.", "In all 26 whole reactions that were checked against tabulated enthalpies (of metal halides, carbonyls and RuO₄), all four methods put the way from the gaseous precursor to the film too far uphill, by a mean 1.6 to 1.9 eV a molecule (47% to 57% of the mean size). Their spread doesn't show this error, and how it's shared among the steps is unknown.", "A random 162 steps were searched again on PET-MAD alone, about three times as hard and from another seed. In rev-vdW-DF2 its top was over 0.1 eV lower (about 14% of a typical barrier) in 24, and that much higher in 11. Only 10 of the lower ones were converged saddles that lead to the products, and those were at most 0.5 eV lower.", "As a test of the program alone, VASP made r²SCAN+rVV10 single points on the same structures for 1099 steps of smaller fragments without spin. Its barriers differed from our DFT code's by a mean 0.004 eV (0.6% of their mean size), and by at most 0.03."], "outcome": "The top is a saddle that was converged on DFT's forces, with a negative curvature along its mode. DFT relaxations from its two sides gave the structures before and after it. Those could stop at 0.05 eV/Å, so either may be a shelf and no true minimum. It's the highest point of a path of several stages, not all of which DFT followed.", "top_above_the_reactants_eV": {"rev-vdW-DF2": 1.1, "r²SCAN+rVV10": 1.21, "optB88-vdW": 1.07, "RPBE": 1.08, "range": "0.14 eV, 13% of their mean size (0.14 eV without RPBE)"}, "reaction_energy_eV": {"rev-vdW-DF2": 0.43, "r²SCAN+rVV10": 0.4, "optB88-vdW": 0.44, "RPBE": 0.51, "range": "0.11 eV, 25% of their mean size (0.04 eV without RPBE)", "signs": "agree"}, "rates": {"about": "By transition-state theory, at kT/h over the highest in free energy of the top and the two sides, with no tunnelling, diffusion or count of equivalent paths. Where two fragments meet, a constant is per site, and is to be multiplied by both coverages. The adsorbate's atoms vibrate harmonically on a rigid slab, with imaginary modes and those under 50 cm⁻¹ raised to that, which understates the entropy of what is loosely bound.", "°C": [200, 300, 400], "forward": {"rev-vdW-DF2_zero_point_change_to_the_top_eV": 0.01, "rev-vdW-DF2_prefactor_over_the_top_at_300_°C_per_s": "3.6e+12", "log10_rate_constant_per_s": {"rev-vdW-DF2": [0.8, 2.8, 4.3], "r²SCAN+rVV10": [-0.5, 1.8, 3.4], "optB88-vdW": [1.1, 3.1, 4.5], "RPBE": [1.0, 3.0, 4.4], "range": [1.6, 1.3, 1.1], "range_without_RPBE": [1.6, 1.3, 1.1]}}, "backward": {"rev-vdW-DF2_zero_point_change_to_the_top_eV": 0.0, "rev-vdW-DF2_prefactor_over_the_top_at_300_°C_per_s": "8.4e+12", "log10_rate_constant_per_s": {"rev-vdW-DF2": [5.8, 7.1, 8.0], "r²SCAN+rVV10": [4.3, 5.8, 6.9], "optB88-vdW": [6.3, 7.5, 8.3], "RPBE": [6.8, 7.9, 8.7], "range": [2.5, 2.1, 1.8], "range_without_RPBE": [2.0, 1.7, 1.4]}}}, "in_rev-vdW-DF2": {"apart": {"Rh(CH2CHCH2)(CO)2*": "Rh to 4 Rh; C to 2 Rh (×2); H to 1 Rh; C to 1 Rh", "O*": "O to 4 Rh", "Rh(CH2CHCH2)(CO)*": "Rh to 4 Rh; C to 1 Rh (×4)", "CO2*": "O to 2 Rh; C to 2 Rh; O to 1 Rh"}, "along_the_path": {"before": {"eV_against_the_top_on_the_structures_mesh": -1.01, "parting_Rh1–C10_Å": 2.08, "forming_C10–O14_Å": 3.88, "bonded": "Rh to 4 Rh; C to 2 Rh; H to 1 Rh; C to 1 Rh (×2); O to 4 Rh"}, "top": {"eV_against_the_top_on_the_structures_mesh": 0.0, "parting_Rh1–C10_Å": 2.3, "forming_C10–O14_Å": 1.83, "bonded": "Rh to 4 Rh; C to 2 Rh; H to 1 Rh; C to 1 Rh (×2); O to 2 Rh"}, "after": {"eV_against_the_top_on_the_structures_mesh": -0.74, "parting_Rh1–C10_Å": 2.52, "forming_C10–O14_Å": 1.34, "bonded": "Rh to 4 Rh; C to 2 Rh (×2); H to 1 Rh; C to 1 Rh; O to 2 Rh"}}, "at_the_top": {"bonds_to_the_slab_Å": {"Rh1–Rh(s)": [2.58, 2.66, 2.7, 2.72], "C7–Rh(s)": [2.15, 2.4], "H9–Rh(s)": [1.93], "C10–Rh(s)": [1.98], "C12–Rh(s)": [1.99], "O14–Rh(s)": [1.97, 1.99]}, "own_bonds_Å": {"Rh1–C2": 2.15, "Rh1–C5": 2.19, "C2–C5": 1.41, "C5–C7": 1.47, "C7–H9": 1.15, "Rh1–C10": 2.3, "C10–O11": 1.19, "Rh1–C12": 2.04, "C12–O13": 1.18}, "bader_charge_e": -0.93, "bader_charges_e": {"Rh1": 0.31, "C2": -0.09, "C5": -0.07, "C7": -0.17, "C10": 0.94, "O11": -1.09, "C12": 0.84, "O13": -1.09, "O14": -0.73}, "work_function_eV": {"clean": 5.37, "with_it": 5.24}, "d_band_centre_of_the_bonded_atoms_when_clean_eV": -1.69, "largest_move_of_a_slab_atom_Å": 0.16, "wavenumbers_cm-1": "435i 43 76 90 102 130 145 157 172 175 203 257 306 343 346 361 366 383 388 394 424 473 569 633 732 869 902 940 970 1131 1164 1210 1275 1380 1463 1700 1815 2418 2932 3025 3038 3112", "structure_Å": "Rh1 0.00 0.00 1.88; C2 1.02 0.77 3.60; H3 2.07 0.48 3.62; H4 0.43 0.47 4.47; C5 0.61 1.88 2.83; H6 -0.33 2.40 3.05; C7 1.55 2.55 1.91; H8 2.61 2.39 2.18; H9 1.37 3.68 1.94; C10 -2.17 -0.76 1.84; O11 -2.10 -0.88 3.02; C12 1.11 -1.69 2.07; O13 1.43 -2.39 2.96; O14 -3.81 -0.06 1.45; Rh(s) -1.47 -1.42 0.11; Rh(s) -1.41 1.35 0.00; Rh(s) 1.33 -1.47 0.11; Rh(s) 1.32 1.37 0.13; Rh(s) 1.26 4.03 0.04; Rh(s) -4.16 -1.46 0.08; Rh(s) -4.10 1.34 0.09"}}, "run_times": ["a search for a fragment's poses with the learned potential PET-MAD (93 atoms): 1,747 s on 16 vCPUs (AMD EPYC).", "a search for a step's saddles with the learned potential PET-MAD (94 atoms): 4,803 s on 16 vCPUs (AMD EPYC).", "rev-vdW-DF2 search for a saddle and its ends in our DFT code, with the learned potential PET-MAD choosing the steps (94 atoms): 1,525 s on 16 vCPUs (Intel Xeon).", "rev-vdW-DF2 relaxation of a slab in our DFT code (80 atoms): 67 s on 16 vCPUs (Intel Xeon).", "rev-vdW-DF2 single point on a slab in our DFT code, with a search for lower electronic states, 3 runs (80 to 94 atoms): 36 to 1,860 s each on 16 vCPUs (AMD EPYC, Intel Xeon).", "r²SCAN+rVV10 single point on a slab in our DFT code, with a search for lower electronic states, 2 runs (80 to 94 atoms): 157 to 249 s each on 16 vCPUs (AMD EPYC).", "optB88-vdW single point on a slab in our DFT code, with a search for lower electronic states, 2 runs (80 to 94 atoms): 129 to 158 s each on 16 vCPUs (Intel Xeon).", "RPBE single point on a slab in our DFT code, with a search for lower electronic states, 2 runs (80 to 94 atoms): 61 to 153 s each on 16 vCPUs (AMD EPYC, Intel Xeon).", "searches for saddles and their ends with a learned potential, and not DFT (94 atoms): 23 s on one shared H100.", "rev-vdW-DF2 force constants of an adsorbate by finite differences in our DFT code, 3 runs (94 atoms): 563 to 744 s each on 16 vCPUs (AMD EPYC)."]}